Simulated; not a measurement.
{"formula": "CaFeAgP", "space_group": "P4/nmm", "property": "magnetic ordering temperature, exchange couplings and magnons", "method": {"name": "r²SCAN linear response, with a classical Monte Carlo", "program": "The DFT code and UppASD 6.0.2"}, "notes": ["The spins are turned slightly, with all the electrons free to relax, and the energy is mapped on E = −Σ J e·e over pairs of unit vectors, so a positive J favours parallel spins.", "The Curie–Weiss temperature is much rougher than an ordering temperature, and can have the wrong sign where couplings compete.", "A coupling's neighbours are the number of such pairs that an atom of its first site has, on average.", "The remaining notes are on the crystal's structure and ground state.", "r²SCAN puts the magnetic metals Cr, Fe and Co too low in energy beside many of their compounds, so one that has been made can seem unstable, most of all where that element is among its competing phases.", "In square sheets of Fe in tetrahedra, r²SCAN gives moments that are too large, and often a gap. Real crystals with such sheets are mostly metals, with smaller moments or, as in FeSe and LiFeAs, no magnetic order.", "r²SCAN can give a metal moments that are too large, or that the real one lacks, and can choose the wrong order."], "caution": "Some of these results are doubtful; see the notes after them.", "structure": {"origin_choice": 2, "cell": {"a": 3.805, "c": 10.518}, "sites": [["Ca", "2c", 0.25, 0.25, 0.249], ["Fe", "2a", 0.75, 0.25, 0], ["Ag", "2b", 0.75, 0.25, 0.5], ["P", "2c", 0.25, 0.25, 0.8759]], "relaxed_in": "r²SCAN", "starting_structure": "a calculated one from the Alexandria database"}, "values": {"neel_temperature_K": 414, "mean_field_temperature_K": 687, "curie_weiss_temperature_K": -732, "model_keeps_the_order": true, "magnon_bandwidth_meV": 364, "fastest_magnon_speed_km_per_s": 100, "slowest_magnon_speed_km_per_s": 35, "mean_spins_with_what_they_induce_μB": {"Fe": 2.48}, "chief_couplings": [{"pair": "Fe–Fe", "distance_Å": 2.69, "neighbours": 2, "spins": "opposed", "J_meV": -61.3}, {"pair": "Fe–Fe", "distance_Å": 2.69, "neighbours": 2, "spins": "parallel", "J_meV": 36.7}, {"pair": "Fe–Fe", "distance_Å": 3.8, "neighbours": 4, "spins": "opposed", "J_meV": -40.6}, {"pair": "Fe–Fe", "distance_Å": 5.38, "neighbours": 2, "spins": "parallel", "J_meV": -4.8}, {"pair": "Fe–Fe", "distance_Å": 5.38, "neighbours": 2, "spins": "parallel", "J_meV": 4.7}, {"pair": "Fe–Fe", "distance_Å": 6.02, "neighbours": 4, "spins": "opposed", "J_meV": 1.1}, {"pair": "Fe–Fe", "distance_Å": 6.02, "neighbours": 4, "spins": "parallel", "J_meV": 0.3}, {"pair": "Fe–Fe", "distance_Å": 7.61, "neighbours": 4, "spins": "parallel", "J_meV": 2.8}, {"pair": "Fe–Fe", "distance_Å": 11.19, "neighbours": 8, "spins": "opposed", "J_meV": -0.8}]}, "ground_state": {"method": "r²SCAN", "program": "dft", "energy_above_hull_meV_per_atom": 102, "magnetic_order": "antiferromagnetic"}, "notes_on_the_results": {"notes": ["With all its spins parallel, the crystal lies 80 meV per spin above this order in r²SCAN, which is far less than in the model. So its spins don't follow the model, and none of these values can be relied on.", "In this calculation it is a metal.", "All of one atom's couplings add up to: Fe +369 meV. In such a sum each counts as positive where it favours this order. The model fades them out between 12 and 24 Å, and each sum is of the faded ones, though the chief couplings are given whole. Pairs that the crystal's symmetry relates have different couplings in this order, which no Heisenberg model on a rigid lattice would give. One cause may be that the order strains the cell, so that the pairs' lengths differ from those listed by up to 0.05 Å. The couplings are therefore averaged for all but the magnons, and then add up to: Fe +178 meV. In the model, parallel spins lie 183 meV per spin above this order, with the structure held.", "In the model this order is stable against every small turn, so no spiral, canting or other order lies lower.", "The magnons are from linear spin-wave theory without anisotropy. The higher magnons would be broadened by the electrons' spin flips.", "The response is on a k-mesh of 405 points, with a smearing of 0.1 eV.", "A metal's distant couplings converge slowly. In our test on 142 metals of up to 16 atoms, by the force theorem, a k-mesh 1.5 times as fine, with the couplings faded out by 36 Å, changed the mean-field temperature by a median 1%. It changed those stiffnesses and magnon speeds that we would give as values by a median 3%, and one in ten by over 14%, and it reversed the order's stability against small turns in 9 of the metals.", "The remaining notes are on the crystal's structure and ground state.", "In its magnetic order, a distortion strains the crystal by up to 0.9%, which is averaged out in the structure that is given."]}, "run_times": {"this_property": ["r²SCAN single point (16 atoms, 48 k-points, spin-polarised, light settings): 14 s on 4 vCPUs (Intel Xeon).", "r²SCAN single point with exchange couplings (16 atoms, 405 k-points, spin-polarised): 18 min on 8 vCPUs (Intel Xeon).", "UppASD, classical Heisenberg Monte Carlo temperature scan with the model's ground state and spin waves (4 spins and 1,528 couplings per cell, supercells of some thousands of spins): 6.7 min on 2 vCPUs (Intel Xeon).", "Together these used 2.6 vCPU-hours."]}}